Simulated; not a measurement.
{"formula": "Ti3Hg", "space_group": "Pm-3m", "property": "surface energy and work function", "of": {"face": "(1 0 0)", "terminations": ["TiHg, with 2 Ti at 2.08 Å beneath it as cut", "2 Ti, with TiHg at 2.08 Å beneath it as cut"]}, "method": {"name": "r²SCAN on a slab", "program": "dft", "known_error": "In our r²SCAN tests on four faces of Fe and Ni, work functions were 0.25 to 1.0 eV too low, and Fe's mean surface energy matched measurement; other magnets' are untested."}, "notes": ["The slab was started in the crystal's magnetic order, and no other was tried at the face.", "The surface stress is rough: in our test on one face of a metal, it went from 0.8 to 1.9 N/m with the mesh and the thickness.", "The moments are sizes, for each element's outermost atoms, however deep those lie. Each is within a sphere whose radius is about 0.4 of its atom's shortest bond, so a change in that bond at the face changes the value by that alone.", "The cut breaks 23.1 Ti–Hg (2.94 Å) and 23.1 Ti–Ti (2.94 Å) bonds per nm², for the two new faces together.", "The slab's two sides differ, so its energy and stress are their means, and any pair of numbers is in the order of the terminations.", "The slab is bare and stoichiometric. A learned potential (PET-OMat) chose its cut and starting positions, from which r²SCAN relaxed it, with its middle held. A reconstruction may have been missed, and no other thickness was tried.", "The values leave out spin–orbit coupling.", "The remaining notes are on the crystal's structure and ground state.", "A real form can lie above another if it is made at high pressure or temperature. DFT can also misrank two forms, as r²SCAN puts rutile above anatase, and hcp Co above bcc.", "r²SCAN can give a metal moments that are too large, or that the real one lacks, and can choose the wrong order."], "caution": "The crystal's structure or ground state is in some doubt; see the notes after the results.", "values": {"mean_surface_energy_J_per_m2": 1.85, "work_function_eV": [3.87, 3.84], "mean_tensile_surface_stress_averaged_over_directions_N_per_m": 0.0, "outer_atoms_move_out_from_slab_middle_A": [{"Ti": -0.26, "Hg": -0.15}, {"Ti": -0.06}], "moment_within_spheres_of_topmost_atoms_μB": [{"Ti": 1.13}, {"Ti": 1.51}], "their_moment_within_spheres_in_the_crystal_μB": [{"Ti": 1.13}, {"Ti": 1.13}]}, "structure": {"cell": {"a": 4.16}, "sites": [["Ti", "3c", 0, 0.5, 0.5], ["Hg", "1a", 0, 0, 0]], "relaxed_in": "r²SCAN", "starting_structure": "a calculated one from the Materials Project", "slab": {"atoms": 12, "thickness_A": 12.5, "surface_cell": {"a": 4.16, "b": 4.16, "gamma": 90.0}}}, "ground_state": {"method": "r²SCAN", "program": "dft", "energy_above_hull_meV_per_atom": 35, "magnetic_order": "ferromagnetic"}, "notes_on_the_results": {"notes": ["The remaining notes are on the crystal's structure and ground state.", "The crystal lies 35 meV per atom above another structure of this formula, a measured one (COD 1523041) in space group Pm-3n."]}, "run_times": {"this_property": ["The learned potential PET-OMat, first guess at the structure, which DFT may not use (4 atoms): 8 s on 4 vCPUs (Intel Xeon).", "The learned potential PET-OMat, screening and relaxations of candidate slabs, 3 runs (at most 96 atoms): from 24 s (1 face) to 98 s (8 faces) on 16 vCPUs (AMD EPYC), summing to 2.7 min.", "r²SCAN relaxation in a fixed cell, 4 runs (spin-polarised, cell with vacuum): from 17 s (20 atoms, 49 k-points, 4 steps) to 68 s (32 atoms, 35 k-points, 7 steps) on 16 vCPUs (AMD EPYC), summing to 2.5 min.", "r²SCAN single point, 5 runs (spin-polarised): from 25 s (12 atoms, 169 k-points, cell with vacuum) to 2.2 min (32 atoms, 70 k-points, cell with vacuum) on 16 vCPUs, summing to 4.7 min.", "r²SCAN single point, 3 runs (4 atoms, spin-polarised): from 23 s (2,704 k-points) to 1.7 min (2,990 k-points) on 4 vCPUs (Intel Xeon), summing to 3.2 min.", "Together these used 2.9 vCPU-hours.", "These runs were for 4 cuts of its faces together."]}}